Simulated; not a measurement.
{"formula": "Ti6AlBi", "space_group": "Amm2", "property": "core-level shift in X-ray photoemission", "of": {"line": "Ti 2p", "reference": "titanium, in space group 194"}, "method": {"name": "r²SCAN without spin–orbit coupling, with a core electron lifted to the Fermi level on one atom in a supercell of 64 atoms, and the valence electrons relaxed (ΔSCF), with collinear spins in the supercells of both the crystal and the reference. Our own script subtracts the reference crystal's result", "program": "VASP 6.6.1", "known_error": "Our only tests on magnets were ten lines of Fe, Co, Ni, NiO, Co₃Sn₂S₂, CuBi₂O₄ and VN (to which r²SCAN gives moments), of which divalent Cu's lay 1.5 eV below the measured one, and the others from 0.7 below to 0.4 above, while in ionic oxides without moments most lines were about 1 eV too high. Those tests allowed no spin in the references, or in crystals without moments."}, "notes": ["The sites of Ti are numbered as the structure lists them, and a value without a site is the mean over its atoms.", "A positive shift is a higher binding energy than the reference's. The initial-state part is from the level's depth in the ground state, and the screening part is positive where the hole is screened less well than in the reference. Satellites, vibrations and surfaces are left out.", "The reference was calculated at its measured structure.", "The remaining notes are on the crystal's structure and ground state.", "r²SCAN can give a metal moments that are too large, or that the real one lacks, and can choose the wrong order."], "values": {"binding_energy_from_the_fermi_level_eV": 453.55, "binding_energy_shift_eV": -0.25, "initial_state_part_eV": -0.3, "screening_part_eV": 0.05, "binding_energy_from_the_fermi_level_by_site_eV": {"Ti1": 453.44, "Ti2": 453.53, "Ti3": 453.62, "Ti4": 453.54}, "binding_energy_shift_by_site_eV": {"Ti1": -0.36, "Ti2": -0.27, "Ti3": -0.18, "Ti4": -0.26}, "initial_state_part_by_site_eV": {"Ti1": -0.48, "Ti2": -0.38, "Ti3": -0.22, "Ti4": -0.24}, "screening_part_by_site_eV": {"Ti1": 0.12, "Ti2": 0.11, "Ti3": 0.04, "Ti4": -0.02}, "counted_from": "the Fermi level", "reference_counted_from": "the Fermi level"}, "structure": {"cell": {"a": 4.723, "b": 6.218, "c": 9.686}, "sites": [["Ti", "2a", 0, 0, 0], ["Ti", "2b", 0.5, 0, 0.2595], ["Ti", "4d", 0, 0.2386, 0.719], ["Ti", "4e", 0.5, 0.2227, 0.5352], ["Al", "2a", 0, 0, 0.458], ["Bi", "2b", 0.5, 0, 0.8011]], "relaxed_in": "r²SCAN", "starting_structure": "a calculated one from the Alexandria database"}, "ground_state": {"method": "r²SCAN", "program": "our DFT code", "energy_above_hull_meV_per_atom": 33, "magnetic_order": "antiferromagnetic"}, "notes_on_the_results": {"notes": ["The spins were started in the crystal's antiferromagnetic order. The calculated moment on Ti, if it is real, would split the line into a multiplet. That is left out, since the level is averaged over both spins, so a spectrum's tallest peak may lie elsewhere. The hole changes its atom's valence moment from 0.8 to 1.9 μB at Ti1, from 0.7 to 1.9 μB at Ti2, from 0.2 to 1.9 μB at Ti3 and from 0.2 to 2.2 μB at Ti4. A real line then has satellites, and this is the energy of its best screened part. With the hole, the moments of other atoms changed markedly, which they may have no time to do in photoemission, so the energy may be too low.", "In the reference, the hole changes its atom's moment from 0.0 to 2.2 μB, which is part of the screening there.", "The level's depth is from the crystal's own cell, and the screening part from two runs of the supercell with the same settings, with the hole and without. There the hole's atom is a species of its own, and the others may have softer PAW files. In the reference, the hole's atom was started with 2 μB, which lasts only with the hole, and the energy with the hole was minimised directly, since mixing can lose that moment. A first run of the crystal's hole at Ti4, continued from the ground state, left its atom with under 1 μB, so a second was made in the same way as the reference's. That one is 0.22 eV lower, and is the one taken. The times include both. Other atoms' moments differ from the ground state's by up to 1.1 μB in the new state, and the ground state wasn't tried from those, so part of the fall may not be the hole's own doing. A moment can lower a hole's energy by tenths of an eV, so this shift shouldn't be set beside one that was calculated without spin. No other start or filling of the orbitals was tried. With the hole, the reference's other atoms take moments of up to 0.4 μB, so its energy may depend somewhat on the supercell's size."]}, "run_times": {"this_property": ["VASP, r²SCAN ground state with its core levels, 2 runs: 37 s (2 atoms, 6,776 k-points) and 39 min (16 atoms, 320 k-points, spin-polarised) on 16 vCPUs.", "VASP, r²SCAN ΔSCF core-level binding energy from a ground state and a core-hole run, 6 runs (spin-polarised): from 47 min (36 atoms, 4×4×4 k-mesh) to 4.1 h (64 atoms, 3×3×3 k-mesh) on 16 vCPUs, summing to 9.8 h.", "Together these used 168 vCPU-hours.", "Its runs, timed or not, include those on its reference."]}}